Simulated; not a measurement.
{"property": "binding of a point defect to a dislocation", "host": "AlSb", "host_structure": "zinc-blende", "dislocation": "30° Shockley partial", "burgers_vector": "1/6⟨112⟩, 2.52 Å long", "line": "⟨110⟩", "glide_plane": "{111}", "core": "Sb core", "form": "glide set, with its core atoms paired along the line", "defect": "Ge in place of Sb", "series": ["Substitutes for Sb, and its vacancy, at the 30° Shockley partial (Sb core) in AlSb, by defect", "Ge in place of Sb at the dislocations of AlSb, by dislocation"], "definition": "The defect's energy in the perfect crystal less that at its best place found at the core, each over the same cell without it, so that a positive value means attraction. The defect is defined by the atoms added and removed, and may take any shape. The main value has the Fermi level at the middle of each method's own gap, and on each side the charge that HSE06 makes stable there, among those found. The cores' own bands keep their filling.", "cell": "A periodic cell of 576 atoms, 17.5 Å long along the line, has two straight dislocations of opposite sign, joined by a ribbon of intrinsic stacking fault. Each lies 21 Å from the nearest other, and the cell was strained to cancel its mean stress, except along the line. The two cores are chemically unlike, and can carry opposite charges, which shifts each one's electrostatic potential. One dislocation takes the defect.", "method": "Plane-wave PAW DFT in our DFT code, at 0 K, with no vibrations or spin–orbit coupling. Every run has a cutoff of 330 eV (the middle of its fade, and below the program's default for many elements), with our DFT code's larger frozen core for Sb, and Gaussian smearing of 0.01 eV. r²SCAN relaxed the structures, at its own lattice. The values in HSE06 and a dielectric-dependent r²SCAN hybrid (9.7% exact exchange, which is 1/ε∞ in r²SCAN) are single points on those. Each supercell's energy follows our DFT code's search for lower electronic states, magnetic ones included. The reference is a perfect supercell of 576 atoms with the same length along the line. Forces are under 0.02 eV/Å, at the k-point (¼, ¼, ¼). Charged cells have Kumagai and Oba's correction, with r²SCAN's static permittivity (a mean of 11.6), and the two cells are aligned by the potential at the atoms farthest from the cores. A charge counts only where our own test finds its carriers bound to the defect, and not spread through the cell or along a core. A carrier that only a hybrid's own relaxation would trap is missed.", "search": "At the core the learned potential PET-MAD made 62 relaxations, from unlike sites and from random leaps. At each charge of the main search another learned potential relaxed 42 starts. DFT relaxed 15 structures: the lowest of those and some sites picked for their strain or bonding, and at other charges its own lowest and some with a bond opened. The perfect crystal was searched likewise, with 3 in DFT.", "known_errors": "This kind of calculation missed its small check against measurements. In Si, r²SCAN binds neutral O 44% and neutral B 90% more strongly than measured, and neutral Au 53% more weakly, though measurements average over sites. A weaker check of sites, mostly against images of nitride alloys, passed with 9 of 10: in eight cases in GaN, AlN and diamond (four from one experiment) r²SCAN puts the solute on the observed side of the core, as its size alone would, and in GaN it picks the dislocation that gathers more Al, but not the one that gathers more Mg. Binding energies in other hosts, and the charge levels, are unchecked. In 15 repeats, a cell with 1.8 times the atoms changed r²SCAN's binding by 0.025 eV (3%) on average, and by up to 0.08 eV (20%) for a charged dopant in GaAs. In 5, a longer line changed it by 0.016 eV (1%) on average. In 29 random cases, two searches from different seeds, one twice as wide and neither with exchanges of atoms, gave main values within 0.05 eV in 25. For a vacancy and an interstitial in SiC they differed by 0.6 and 0.7 eV (19 and 66%). In 6 cases the energy at some charge differed by over 0.1 eV, so the other charges and the levels are less sure. On 67 bindings in 14 semiconductors, r²SCAN in VASP differed by 0.024 eV (2%) on average, and at most by 0.18 eV (43%), for Cu in InP. That leaves out five in which VASP ended in another spin state, and those in which it gave no value. In 58 tests of r²SCAN, PBEsol and RPBE on small cells, these settings gave forces within 0.5% of those at 600 eV with the default cores.", "doubts": ["A charged defect's binding here includes the electrostatic potential of a charged line, which depends on the distance to the other core, and in a real crystal on its screening."], "charge": {"at_the_core": -1, "in_the_perfect_crystal": -1}, "binding_energy_eV": {"r²SCAN": 0.38, "HSE06": 0.42, "dielectric-dependent r²SCAN hybrid": 0.41}, "agreement": "All find attraction. They span 0.04 eV, or 10% of their mean size.", "by_charge": {"+1": {"r²SCAN at the core": "leaves holes in a band", "r²SCAN in the perfect crystal": "leaves holes in a band"}, "0": {"r²SCAN at the core": "leaves holes in a band", "r²SCAN in the perfect crystal": "leaves holes in a band"}, "−1": {"r²SCAN at the core": "3 Al + 1 Sb at 2.45–2.79 Å, 0.0 μB", "r²SCAN in the perfect crystal": "4 Al at 2.47 Å, 0.0 μB", "binding_eV": {"r²SCAN": 0.38, "HSE06": 0.42}}, "−2": {"r²SCAN at the core": "3 Al + 1 Sb at 2.45–2.80 Å, 1.0 μB, but not stable while the clean core is neutral, so the core itself may hold these carriers", "r²SCAN in the perfect crystal": "not calculated"}, "−3": {"r²SCAN at the core": "3 Al + 1 Sb at 2.45–2.84 Å, 0.0 μB, but not stable while the clean core is neutral, so the core itself may hold these carriers", "r²SCAN in the perfect crystal": "not calculated"}}, "charge_levels": {"about": "Transitions between the charges that count, in eV above the perfect crystal's valence edge, so with no shallow, hydrogen-like ones. HSE06 has only the charges that r²SCAN makes stable, or nearly so, in or near its gap, at the core or in the crystal. The core's are given only within the window in which the clean core stays neutral, as judged by the clean array's bands and by opening a bond to trap two carriers.", "r²SCAN": {"crystal's_gap": 1.52, "in_the_perfect_crystal": "none found", "window": [0.14, 0.78], "at_the_core": "none found", "binding_eV_with_the_Fermi_level_at_the_window's_ends": [0.38, 0.38]}, "HSE06": {"crystal's_gap": 1.79, "in_the_perfect_crystal": "none found", "window": [0.14, 1.01], "at_the_core": "none found", "binding_eV_with_the_Fermi_level_at_the_window's_ends": [0.42, 0.42]}}, "by_place": {"about": "r²SCAN's binding at each unlike place that it relaxed, with the charge −1 there and in the perfect crystal.", "columns": ["x from the core's middle (Å)", "y", "the clean site's volume (% over the crystal's)", "nearest atoms", "binding (eV)"], "rows": [[-0.2, -1.1, 7.6, "3 Al + 1 Sb at 2.45–2.79 Å", 0.38], [-0.1, -1.1, 8.3, "3 Al + 1 Sb at 2.45–2.79 Å", 0.38], [1.2, -4.7, -4.5, "4 Al at 2.43–2.46 Å", 0.2], [10.7, 9.8, 0.0, "4 Al at 2.47–2.48 Å", 0.01, "between the dislocations"]]}, "structures_in_r²SCAN": {"about": "Of the main states. Atoms are given in Å from the guest, with z along the line, and at the core y normal to {111}. The crystal's nearest neighbours are 2.68 Å apart. A Löwdin charge depends on its basis, and suits only a comparison of the two places.", "clean_core": {"period_ang": 8.74, "in_8.74_ang_of_line": {"rings_of_3_4_5_or_7_atoms": {"5": 3}, "atoms_without_their_four_usual_neighbours": {"Sb bonded to 3 Al and 1 Sb": 2}}, "shortest_and_longest_bonds_ang": {"Al–Sb": [2.63, 2.77], "Sb–Sb": [2.93, 2.93]}, "least_and_greatest_bond_angle_deg": [92, 124]}, "at_the_core": {"ang_from_the_core's_middle": 1.1, "side": "the extra half-plane's (compressed)", "clean_site's_Voronoi_volume_percent_over_the_crystal's": 7.6, "clean_site's_neighbours": {"Al": 3, "Sb": 1}, "electron's_potential_energy_at_the_clean_site_over_the_far_atoms'_eV": -0.57, "nearest_atoms": "3 Al + 1 Sb at 2.45–2.79 Å", "ang_off_its_site": 0.04, "host_atoms_that_moved_over_0.3_bonds": 0, "Lowdin_charge_e": -0.3, "moment_added_to_the_cell_muB": 0.0, "charge_correction_eV": 0.05, "atoms": ["Ge 0.00 0.00 0.00", "Al -2.19 1.07 -0.21", "Al 0.00 -2.43 -0.54", "Al 2.12 1.02 -0.91", "Sb 0.05 0.01 2.79", "Sb 3.73 0.18 1.09", "Sb 1.33 -3.56 1.46", "Sb -3.66 0.22 1.87", "Al 2.41 1.09 3.21", "Sb -1.89 3.74 0.19", "Sb -3.37 0.20 -2.51", "Sb -2.47 -3.42 -0.46", "Al 0.04 -2.56 3.56", "Sb 2.02 3.68 -1.55", "Sb 1.20 -3.30 -2.84", "Al -2.16 1.10 3.93", "Al 0.68 4.59 0.55", "Al 3.75 -2.49 1.27", "Sb 3.47 0.21 -3.16", "Al -3.72 -2.47 1.73"]}, "in_the_perfect_crystal": {"nearest_atoms": "4 Al at 2.47 Å", "ang_off_its_site": 0.0, "host_atoms_that_moved_over_0.3_bonds": 0, "Lowdin_charge_e": -0.46, "moment_added_to_the_cell_muB": 0.0, "charge_correction_eV": 0.05, "atoms": ["Ge 0.00 0.00 0.00", "Al 2.33 0.82 0.00", "Al 0.00 -2.47 0.00", "Al -1.17 0.82 2.02", "Al -1.16 0.82 -2.02", "Sb 1.24 -3.54 2.15", "Sb 3.75 0.01 2.15", "Sb 1.24 -3.54 -2.15", "Sb -1.26 3.52 2.17", "Sb 2.51 3.52 0.00", "Sb -2.49 -3.54 0.00", "Sb 3.75 0.01 -2.15", "Sb -3.74 0.01 -2.18", "Sb -1.26 3.52 -2.18", "Sb -3.74 0.01 2.18", "Sb -0.02 0.01 4.33", "Sb -0.01 0.01 -4.33"]}}, "run_times": ["r²SCAN relaxation of the host alone in the dipole's cell, with a search for lower electronic states, in our DFT code (576 atoms): 37 s on one H100.", "a search of a defect's sites and shapes, with the learned potential PET-MAD, 2 runs (576 atoms): 115 to 272 s each on 16 vCPUs (AMD EPYC, Intel Xeon).", "r²SCAN relaxation of the defect in the dipole's cell, with a search for lower electronic states, in our DFT code, 15 runs (576 atoms): 35 to 94 s each on one H100.", "relaxations with a learned potential, and not DFT, 8 runs (576 atoms): 4 to 8 s each on one shared H100.", "r²SCAN relaxation of the host after the guest has left, in the dipole's cell, with a search for lower electronic states, in our DFT code, 2 runs (576 atoms): 43 to 52 s each on one H100.", "HSE06 single point of the defect in the dipole's cell, with a search for lower electronic states, in our DFT code, 3 runs (576 atoms): 66 to 68 s each on one H100.", "HSE06 single point of the host alone in the dipole's cell, with a search for lower electronic states, in our DFT code (576 atoms): 66 s on one H100.", "r²SCAN relaxation of carriers that the clean core traps, in the dipole's cell, with a search for lower electronic states, in our DFT code, 2 runs (576 atoms): 40 to 42 s each on one H100.", "HSE06 single point of carriers that the clean core traps, in the dipole's cell, with a search for lower electronic states, in our DFT code (576 atoms): 70 s on one H100.", "dielectric-dependent r²SCAN hybrid single point of the defect in the dipole's cell, with a search for lower electronic states, in our DFT code (576 atoms): 99 s on one H100.", "dielectric-dependent r²SCAN hybrid single point of the host alone in the dipole's cell, with a search for lower electronic states, in our DFT code (576 atoms): 89 s on one H100.", "r²SCAN relaxation of the host alone in the perfect supercell, with a search for lower electronic states, in our DFT code (576 atoms): 31 s on one H100.", "r²SCAN relaxation of the defect in the perfect supercell, with a search for lower electronic states, in our DFT code, 3 runs (576 atoms): 38 to 68 s each on one H100.", "HSE06 single point of the defect in the perfect supercell, with a search for lower electronic states, in our DFT code (576 atoms): 65 s on one H100.", "HSE06 single point of the host alone in the perfect supercell, with a search for lower electronic states, in our DFT code (576 atoms): 67 s on one H100.", "dielectric-dependent r²SCAN hybrid single point of the defect in the perfect supercell, with a search for lower electronic states, in our DFT code (576 atoms): 94 s on one H100.", "dielectric-dependent r²SCAN hybrid single point of the host alone in the perfect supercell, with a search for lower electronic states, in our DFT code (576 atoms): 93 s on one H100."]}